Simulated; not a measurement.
{"fragment": "cyclo[C(CHCH)CHCHCHCH]", "formula": "C7H6", "face": "CoAl(110)", "about": "Part of a network of reactions for the thermal atomic layer deposition of CoAl on itself. The slab was cut from the crystal at rev-vdW-DF2's lattice (a = 2.839 Å), and is 6.2 Å thick, with its lowest 50% of atoms held and Al and Co outermost. It's the face that NiAl and RhAl have lowest in rev-vdW-DF2, and its surface energy is 5% above that of CoAl's own lowest, (210), at the middle of the film's range of chemical potentials. In rev-vdW-DF2's tests of this slab with Cl, CO and an adatom, a finer k-mesh than the energies' moved an energy of adsorption by up to 0.02 eV (0.8%), a wider cell (where the site was the same) by 0.006 eV (0.3%), and more held layers by 0.04 eV (1.9%), where the percentages are of those energies' mean size. The clean slab has no moment in rev-vdW-DF2, but r²SCAN+rVV10 has a magnetic state that is 41 meV an atom lower, which isn't used.", "method": "Plane-wave PAW DFT. rev-vdW-DF2 made the structures and vibrations, from starts that learned potentials proposed, and r²SCAN+rVV10, optB88-vdW and RPBE are single points on those structures. optB88-vdW is close kin to rev-vdW-DF2, so their agreement shows little, and RPBE has no dispersion, so it binds large fragments too weakly. A star marks what is adsorbed. Each fragment is alone in its cell on a clean face, where a film that grows is crowded and rough. Energies are electronic, with no zero-point energy unless they say so. The slab is Al32Co32, with its lowest 32 atoms held, in a cell of 0.91 nm² by 22.5 Å, with a dipole correction. Its k-mesh is 2×2 shifted for structures and 3×3 shifted for energies, which are extrapolated from a Gaussian smearing of 0.2 eV. Each energy had a search for lower electronic states. rev-vdW-DF2's also tested for a magnet, and the other methods have spin only where it found one. Free molecules and solids were relaxed in rev-vdW-DF2 too, in cells and meshes of their own, and each method has one cutoff for them and the slab. Atoms count as bonded within 1.22 times the sum of their covalent radii plus 0.1 Å, and hollows of different stacking aren't told apart. Wavenumbers are with the slab held still, so by the reduced mass the stretch of a bond to one of its atoms is too low, by up to about half where that atom is much the lighter.", "search": "The learned potential PET-MAD relaxed 112 starts, which were made by docking it at random sites. It then tried 96 changes to the lowest. Another learned potential relaxed 144 more starts. DFT relaxed 3 of the proposed structures.", "known_errors": ["Against 9 binding energies of H, O and small molecules on Ru, Rh and Ir, derived from measurements, the mean absolute error was 0.33 eV (29% of the mean size) in rev-vdW-DF2, 0.49 (43%) in r²SCAN+rVV10, 0.33 (29%) in optB88-vdW and 0.29 (25%) in RPBE. In rev-vdW-DF2, all of them were too strong. RPBE's error is mostly that of NH₃ and two alkanes, which it binds too weakly or not at all. In rev-vdW-DF2, 7 differences between them of over 0.2 eV (0.61 on average) were 25% off, and 100% had the right sign. So rev-vdW-DF2 missed our pass mark (0.2 eV and 25%, with differences under 50% off and 85% right in sign). Trends between faces are barely tested. No measured case had a halogen, a precursor or a large ligand, or was on Mo or a compound.", "A random 75 early fragments were searched again, about three times as hard and from another seed. In rev-vdW-DF2 that found a state over 0.1 eV lower (3% of a mean formation energy) in 6 of them, by at most 0.8 eV. The larger ones among them had had about 50 to 65 starts on PET-MAD, where later ones have 112."], "first_starts_that_became_something_else_on_PET-MAD": {"cyclo[C(CHCH)CCHCHCH]* + H*": 4, "cyclo[C(CHCH)CHCCHCH]* + H*": 4, "[CH]1[CH][C]2[CH][CH][CH]2[CH]1*": 1, "cyclo[CCCHCHCH]* + C2H2* + H*": 1, "others": 4}, "formation_energy_eV": {"reaction": "7 CH4(g) → cyclo[C(CHCH)CHCHCHCH]* + 11 H2(g)", "rev-vdW-DF2": 6.54, "r²SCAN+rVV10": 7.31, "optB88-vdW": 6.75, "RPBE": 9.02, "range": "2.48 eV, 33% of their mean size (0.77 eV without RPBE)", "signs": "agree"}, "in_rev-vdW-DF2": {"bonded": "C to 1 Al and 2 Co; C to 1 Co (×4); C to 1 Al (×2)", "bonds_to_the_slab_Å": {"C1–Co(s)": [1.96, 2.06], "C1–Al(s)": [2.25], "C3–Co(s)": [2.11], "C5–Al(s)": [2.25], "C6–Co(s)": [2.11], "C8–Co(s)": [2.14], "C10–Co(s)": [2.11], "C12–Al(s)": [2.46]}, "own_bonds_Å": {"C1–C3": 1.45, "C3–C5": 1.47, "C5–C6": 1.48, "C6–C8": 1.45, "C8–C10": 1.48, "C5–C12": 1.41, "C10–C12": 1.45}, "bader_charge_e": -1.48, "bader_charges_e": {"C1": -0.6, "C3": -0.14, "C5": -0.23, "C6": -0.2, "C8": -0.2, "C10": -0.14, "C12": -0.15}, "work_function_eV": {"clean": 5.0, "with_it": 4.23}, "d_band_centre_of_the_bonded_atoms_when_clean_eV": -0.72, "largest_move_of_a_slab_atom_Å": 0.19, "wavenumbers_cm-1": "107 118 180 257 289 319 342 421 485 508 561 597 649 732 774 779 796 819 844 870 912 940 988 1024 1073 1141 1179 1202 1252 1275 1313 1333 1409 2777 2976 3039 3051 3075 3103", "poses_and_their_eV_above_it_on_the_structures_mesh": [["C to 1 Al and 2 Co; C to 1 Co (×4); C to 1 Al (×2)", 0.0], ["C to 1 Al and 2 Co; C to 1 Co (×4); C to 1 Al (×2)", 0.25]], "structure_Å": "C1 0.00 0.00 1.36; H2 -0.74 0.55 2.00; C3 0.26 -1.33 1.88; H4 -0.47 -1.76 2.58; C5 1.62 -1.86 2.01; C6 2.03 -3.28 1.89; H7 1.44 -4.08 2.34; C8 3.48 -3.31 1.88; H9 4.05 -4.12 2.35; C10 3.98 -1.92 1.96; H11 4.89 -1.68 2.51; C12 2.80 -1.09 2.09; H13 2.81 -0.02 2.30; Al(s) -1.49 0.91 -0.05; Co(s) 0.98 0.83 -0.12; Co(s) -0.56 -1.37 -0.07; Al(s) 1.90 -1.42 -0.18; Co(s) 2.71 -3.77 -0.05; Co(s) 4.34 -1.47 -0.07"}, "run_times": ["a search for a fragment's poses with the learned potential PET-MAD (77 atoms): 477 s on 16 vCPUs (AMD EPYC).", "relaxations with a learned potential, and not DFT (77 atoms): 27 s on one shared H100.", "rev-vdW-DF2 relaxation of a slab, 4 runs (64 to 77 atoms): 17 to 273 s each on 16 vCPUs (AMD EPYC, Intel Xeon).", "rev-vdW-DF2 single point on a slab, with a search for lower electronic states, 3 runs (64 to 77 atoms): 11 to 1,203 s each on 16 vCPUs (AMD EPYC, Intel Xeon).", "r²SCAN+rVV10 single point on a slab, with a search for lower electronic states, 2 runs (64 to 77 atoms): 62 to 78 s each on 16 vCPUs (AMD EPYC).", "optB88-vdW single point on a slab, with a search for lower electronic states, 2 runs (64 to 77 atoms): 23 to 114 s each on 16 vCPUs (AMD EPYC, Intel Xeon).", "RPBE single point on a slab, with a search for lower electronic states, 2 runs (64 to 77 atoms): 15 to 25 s each on 16 vCPUs (AMD EPYC).", "rev-vdW-DF2 force constants of an adsorbate by finite differences in the DFT code, 3 runs (77 atoms): 239 to 248 s each on 16 vCPUs (AMD EPYC)."]}